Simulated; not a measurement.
{"formula": "Rb3CuO2", "space_group": "P2_1/c", "property": "Bader charges", "method": {"name": "r²SCAN, with Bader's analysis of the density", "program": "our DFT code", "known_error": "In our tests on over 100 crystals, our DFT code's and VASP's mean charges of an element differed by 0.01 e in the median, and by about 0.3 e at most, in perchlorates, where our DFT code's match a calculation with all the electrons."}, "notes": ["A Bader charge is not an oxidation state: in a salt it's usually smaller, and in an alloy it also counts how the atoms share the space.", "Our own script averages the atoms' charges, and gives any maximum of the density on a bond between two like atoms of a non-metal or metalloid to those atoms.", "The remaining notes are on the crystal's structure and ground state.", "r²SCAN puts Cu's and Ag's filled d levels too high, so such a compound's gap is typically 0.8 to 1.5 eV too narrow, and can close."], "structure": {"cell": {"a": 6.723, "b": 9.668, "c": 9.404, "beta": 111.98}, "sites": [["Rb", "4e", 0.2368, 0.0228, 0.3749], ["Rb", "4e", 0.2542, 0.0338, 0.9954], ["Rb", "4e", 0.2579, 0.7084, 0.1872], ["Cu", "4e", 0.2093, 0.1796, 0.673], ["O", "4e", 0.0079, 0.699, 0.3786], ["O", "4e", 0.4311, 0.0619, 0.7224]], "relaxed_in": "r²SCAN", "starting_structure": "a measured one from the Crystallography Open Database"}, "values": {"mean_charges_e": {"Rb": 0.78, "Cu": 0.34, "O": -1.34}, "mean_basin_volumes_Å3": {"Rb": 27.0, "Cu": 22.3, "O": 18.9}}, "ground_state": {"method": "r²SCAN", "program": "our DFT code", "energy_above_hull_meV_per_atom": 0, "magnetic_order": "none"}, "run_times": {"this_property": ["Our DFT code, r²SCAN single point with Bader charges (24 atoms, 72 k-points): 22 s on 16 vCPUs (AMD EPYC)."]}}